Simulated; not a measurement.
{"title": "A matched pair for the selective deposition of TaN: Ta(NMe₂)₅, with BuSH as the inhibitor, on Cu(111) and on SiOCH", "precursor": "Ta(NMe₂)₅ [pentakis(dimethylamido)tantalum]", "inhibitor": "BuSH [butanethiol]", "co-reactant": "NH₃ [ammonia]", "series": ["Selective deposition: each precursor, after BuSH [butanethiol], on two surfaces. The first is bare Cu(111), and the second is methylated amorphous SiO₂ (a model of SiOCH), with 2.8 Si–CH₃ and 1.4 OH per nm²", "Selective deposition: Ta(NMe₂)₅ [pentakis(dimethylamido)tantalum], after each inhibitor, on two surfaces. The first is bare Cu(111), and the second is methylated amorphous SiO₂ (a model of SiOCH), with 2.8 Si–CH₃ and 1.4 OH per nm²"], "method": "Plane-wave PAW DFT, on periodic slabs. Learned potentials quenched any glass and proposed the poses and paths, and r²SCAN+rVV10 refined the lowest, so it gives the structures, bond lengths and charges. The other functionals' energies are single points on those structures, with hybrids only where the slab has a gap. A lower pose or path may exist, and only a few sorts of first reaction were searched. On a layer those were up to three sorts at what is left of the surface, and one attack on the inhibitor.", "known_errors": "Such calculations failed our test of whether they predict a measured selectivity. A kinetic rule, which we fixed beforehand, turned their energies into a call of growth on one surface, on the other, or with no selectivity. It was right for 22 of 50 published cases (44%), where always saying “no selectivity” is right for 25. Of the 25 selective cases it got 6 and had 3 backwards, and it called 9 of the other 25 selective. Where all the functionals agreed it was right for 19 of 38. On 24 further cases it got 11, as does that same guess. This tests the slabs, the energies and that rule together, and says nothing of any one energy's accuracy. The simpler comparisons of rates that are given here weren't tested themselves, and neither they nor the methods' agreement should be read as a forecast of whether or where a film grows. Each surface is one small, ideal patch, which is taken to stay as it is. A rate is that of the most reactive site that was found, however scarce, so a face with few such sites can seem as reactive as one with many. Steps, grain boundaries, dirt, later reactions, the precursor's decomposition in the gas and the growth of nuclei are left out, so a ratio of first steps' rates isn't a film's selectivity. This method's transition states missed our check against measurements: r²SCAN+rVV10 put 18 of 19, mostly of small molecules on silicon and metals, lower against the gas than experiments do, and was off by 0.38 eV on average (76% of their mean size, or 3.7 decades in a rate at 250 °C), and rev-vdW-DF2 by 0.30 eV (59%). A second check judged r²SCAN+rVV10's mean errors by pass marks that we fixed beforehand. Its measurements are mostly of small molecules, and its desorptions mostly of weakly bound ones, near 200 K. The 55 free-energy barriers to desorption from metals were 22% off, mostly too high, which passes, but is no better than guessing one value for all (rev-vdW-DF2 was 30% off, mostly too low, and misses). Without Au and Ag r²SCAN+rVV10's error is 32%, which would miss. The 31 on bare oxides and graphite were 18% off, which passes (rev-vdW-DF2 was 29% off, and misses). The 20 prefactors of desorption were 1.5 decades off, mostly too high, which only just passes, but is no better than guessing one value for all. The 16 free-energy barriers to a first reaction on metals were 26% off, mostly too low, which misses (rev-vdW-DF2 was 26% off, mostly too low, and misses). The 14 free-energy barriers to a layer's decomposition on metals were 51% off, mostly too high, which misses, and is no better than guessing one value for all (rev-vdW-DF2 was 50% off, and misses). The worst was four times too high, in a perfect layer that left its fragments no free site, and 3 more layers gave no value. The 10 chances that a precursor reacts at a collision were 4.2 decades off, too high in 8, which misses, and is no better than guessing one value for all (rev-vdW-DF2 was 4.0 decades off, too high in 8, and misses). About half of those references are our estimates from the dose that saturates a face, whereas the calculation is for its best site. The 12 chances that H₂ or CH₄ reacts at a collision with a metal were 1.6 decades off, too high in 12, which passes (rev-vdW-DF2 was 1.0 decades off, too high in 10, and passes). The 43 full layers' densities were 27% off, which misses. On metals the outcome was right for 42 of 43 molecules that react on heating, and 18 of 27 that leave whole, which misses. Another 5 of its slowest cases hadn't ended. No rate was checked for a precursor of Mo, Ru or Hf, on a native oxide, or for any precursor on a layer. The SiOCH slab may not be in its lowest form. ", "definitions": "Energies are electronic ones, in eV, with no zero-point term. A binding energy, a top and a reaction energy count from the surface and the molecule apart, and are negative where they lie lower. A reaction's top is its highest saddle, or what stands in for one, and its products may lie higher still. Its barrier is that top above the whole molecule's bound state, as it's given. No barrier was searched between that state and the gas or a path's start, so the desorption barrier is taken as the binding's size. A reaction's values are those of the site where its path was followed, and its product may lie lower at another. A table of the fastest reaction's rates takes each method's own fastest at each temperature. But on a layer each reaction's way in from the gas was followed too, and gives the top where it's the harder step. A layer's loss counts from the intact layer, with any co-reactant apart. It's that of one of the better-held molecules, so a weaker one may go sooner, and the last ones later. A method that has no value for it is given r²SCAN+rVV10's in the fates. Those and the uptakes are a freshly dosed layer's, before any co-reactant. A star marks what is bound to the surface, and ·H a molecule or ligand that has taken up a hydrogen.", "rates": {"about": "Rates are by transition-state theory, from each named method's energies on r²SCAN+rVV10's structures, with a value for each temperature. The spread is the range of the methods' logarithms. rev-vdW-DF2 and optB88-vdW are close kin, so their agreement shows little. Gases are ideal, with their translation, rigid rotation, symmetry number and spin. Calculated vibrations are r²SCAN+rVV10's harmonic ones, of the whole molecule and of the surface's light atoms that it engages. A small imaginary one counts as real, and any under 50 cm⁻¹ is raised to that. Estimated vibrations come from a rule of ours, which turns a gas's rigid motions into soft vibrations and is fitted to calculated ones, so their prefactors are only typical ones. On 919 calculated states, most of them outside that fit, it misses the free energy's thermal part by 12% on average (about 13-fold in a rate at 280 °C), and by far more with bulky ligands, so it's shifted to match a like calculated state where there is one. For a bulky precursor that is bonded or reacting on an insulator's layer, that shift instead comes from fits of ours to how tightly its structure is held, made on about 4,000 calculated states. With each face left out in turn, they miss those states' thermal part by 5% on average (about threefold in a rate at 250 °C). They're less sure in the most crowded states, and at a top that is no saddle. On a conductor's layer the same fits are used, and are less sure, since they were made on insulators. They're corrected there by half of their mean miss on the clean face, for that precursor or else for others. Every site is taken to cover 0.2 nm², to match the calculated one, to ignore its neighbours and to trap each molecule that strikes it while it's empty. Desorption follows from that by detailed balance. “At once” marks a constant over kT/h, about 10¹³ s⁻¹, where this theory fails and no spread is given. A reaction's rate is how fast an unreacted site is converted for good, if that were its only reaction. A product can fall back until its by-product leaves, or until a further step uses it up, which is assumed to take a second. Only the time that a site spends unreacted is counted, so a rate can exceed that step's. A layer's group that leaves as a molecule counts as lost only once it's in the gas. An H atom that splits off an arriving molecule on a metal is assumed not to return. The rate includes the wait for a molecule, so it can't exceed the collisions, and methods that all reach that limit may still differ on the barrier. Tunnelling, other conformers and a weakly bound molecule's free gliding are left out, so the spread isn't the whole error. These are single steps on an ideal face, and not rates of growth.", "celsius": [150, 250, 350], "pressures_Pa": {"precursor": 10, "inhibitor": 100, "co-reactant": 100}}, "surfaces": {"Cu(111)": {"is": "bare Cu(111)", "work_function_eV": {"r²SCAN+rVV10": 4.93}}, "SiOCH": {"is": "methylated amorphous SiO₂ (a model of SiOCH), with 2.8 Si–CH₃ and 1.4 OH per nm²", "note": "This is one patch of 1.5 nm² of one glass, whose sites differ from each other and from other patches'. It has strained small rings, and hollows about 5 Å deep. Its methyls are all on top, where a real low-k film also has them inside, and often pores.", "slab's_band_edges_from_the_vacuum_eV": {"r²SCAN+rVV10": {"highest_filled": -7.73, "lowest_empty": -1.43}, "HSE06-D3(BJ)": {"highest_filled": -8.57, "lowest_empty": -1.24}}}}, "precursor_on_the_clean_surfaces": {"Cu(111)": {"cell": "0.88 nm², 64 atoms before the gas, 4×4 k-points and 510 eV", "doubts": ["Some of these results are doubtful; see the notes after them."], "whole_molecule": {"held_by": "no bond or hydrogen bond, going by distances", "shortest_distances_Å": {"its H to the face's Cu": 2.33}, "bader_charge_of_the_bound_molecule_e": 0.0, "binding_energy_eV": {"r²SCAN+rVV10": -1.32, "rev-vdW-DF2": -1.03, "optB88-vdW": -1.34, "spread": "0.31 eV (23%)"}, "vibrations": "calculated", "desorption": {"log10_prefactor_per_second_at_250_C": 18.3, "log10_rate_constant_per_second": {"r²SCAN+rVV10": [2.8, 5.8, 7.8], "rev-vdW-DF2": [6.3, 8.6, 10.1], "optB88-vdW": [2.6, 5.6, 7.6], "spread": [3.7, 3.0, 2.5]}}}, "fastest_reaction_by_r²SCAN+rVV10_at_250_C": {"equation": "Ta(NMe₂)₅ → C₁₀H₂₉N₅Ta* + H*, by C–H scission", "doubts": ["Some of these results are doubtful; see the notes after them."], "sort": "scission of one of its C–H bonds", "lengths_at_its_top_Å": {"C–H, parting": 1.8}, "bader_charge_of_the_gas's_atoms_at_its_end_e": -0.24, "reaction_energy_eV": {"r²SCAN+rVV10": -0.87, "rev-vdW-DF2": -0.47, "optB88-vdW": -0.72, "spread": "0.40 eV (46%)"}, "vibrations": "calculated", "log10_prefactor_per_second_at_250_C": 12.7, "notes_on_the_results": {"doubts": ["By r²SCAN+rVV10 at 250 °C its H could return within a second, so its rate holds only if that H is carried off.", "On its path the molecule comes near its periodic image, so the values include that contact."]}}, "other_reactions": [{"equation": "Ta(NMe₂)₅ → Ta(NMe₂)₄* + NMe₂*", "doubts": ["Some of these results are doubtful; see the notes after them."], "r²SCAN+rVV10": {"reaction_energy_eV": -0.8}, "notes_on_the_results": {"doubts": ["At 250 °C its product mostly falls back.", "On its path the molecule comes near its periodic image, so the values include that contact."]}}], "notes_on_the_results": {"doubts": ["The bound molecule comes within 2.6 Å of its periodic image, so its energy includes that contact."]}}, "SiOCH": {"cell": "1.45 nm², 109 atoms before the gas, 1×1 k-points and 540 eV", "whole_molecule": {"held_by": "1 hydrogen bond between its N and the face's H", "shortest_distances_Å": {"its N to the face's H": 1.73}, "bader_charge_of_the_bound_molecule_e": 0.07, "binding_energy_eV": {"r²SCAN+rVV10": -0.96, "rev-vdW-DF2": -0.87, "optB88-vdW": -1.21, "HSE06-D3(BJ)": -1.04, "ωB97M-V": -0.99, "spread": "0.34 eV (35%)"}, "vibrations": "calculated", "desorption": {"log10_prefactor_per_second_at_250_C": 19.6, "log10_rate_constant_per_second": {"r²SCAN+rVV10": [9.5, 11.4, 12.8], "rev-vdW-DF2": [10.6, 12.3, "at once"], "optB88-vdW": [6.5, 9.0, 10.7], "HSE06-D3(BJ)": [8.6, 10.7, 12.1], "ωB97M-V": [9.2, 11.2, 12.5], "spread": [4.1, 3.3, null]}}}, "fastest_reaction_by_r²SCAN+rVV10_at_250_C": {"equation": "O–H* + Ta(NMe₂)₅ → O–Ta(NMe₂)₄* + HNMe₂", "sort": "exchange of its NMe₂ with the face's O–H", "lengths_at_its_top_Å": {"O–H, parting": 1.16, "H–N, forming": 1.33, "Ta–O, forming": 3.36}, "reaction_energy_with_the_by_product_in_the_gas_eV": {"r²SCAN+rVV10": -1.38, "rev-vdW-DF2": -1.3, "optB88-vdW": -1.61, "HSE06-D3(BJ)": -1.58, "ωB97M-V": -1.5, "spread": "0.31 eV (22%)"}, "desorption_barrier_of_the_by_product_eV": {"r²SCAN+rVV10": 0.32, "rev-vdW-DF2": 0.19, "optB88-vdW": 0.34, "HSE06-D3(BJ)": 0.18, "ωB97M-V": 0.4, "spread": "0.22 eV (69%)"}, "vibrations": "calculated"}}}, "inhibitor_on_the_clean_surfaces": {"Cu(111)": {"cell": "0.88 nm², 64 atoms before the gas, 4×4 k-points and 510 eV", "whole_molecule": {"held_by": "1 bond between its S and the face's Cu", "shortest_distances_Å": {"its S to the face's Cu": 2.34}, "bader_charge_of_the_bound_molecule_e": 0.05, "binding_energy_eV": {"r²SCAN+rVV10": -1.14, "rev-vdW-DF2": -0.9, "optB88-vdW": -1.0, "spread": "0.24 eV (21%)"}, "vibrations": "calculated", "desorption": {"log10_prefactor_per_second_at_250_C": 17.3, "log10_rate_constant_per_second": {"r²SCAN+rVV10": [4.6, 7.0, 8.7], "rev-vdW-DF2": [7.4, 9.3, 10.6], "optB88-vdW": [6.3, 8.4, 9.9], "spread": [2.8, 2.3, 1.9]}}}, "fastest_reaction_by_r²SCAN+rVV10_at_250_C": {"equation": "BuSH → SBu* + H*, by S–H scission", "doubts": ["Some of these results are doubtful; see the notes after them."], "sort": "scission of its S–H bond", "lengths_at_its_top_Å": {"S–H, parting": 1.67}, "bader_charge_of_the_gas's_atoms_at_its_end_e": -0.68, "reaction_energy_eV": {"r²SCAN+rVV10": -1.89, "rev-vdW-DF2": -1.42, "optB88-vdW": -1.44, "spread": "0.47 eV (25%)"}, "vibrations": "calculated", "log10_prefactor_per_second_at_250_C": 13.1, "notes_on_the_results": {"doubts": ["Its reaction energy is that of a lower form of the product, to which no way was calculated."]}}, "other_reactions": [{"equation": "BuSH → SH* + C₄H₉*", "doubts": ["Some of these results are doubtful; see the notes after them."], "r²SCAN+rVV10": {"reaction_energy_eV": -1.34}, "notes_on_the_results": {"doubts": ["At 250 °C its product mostly falls back.", "Its reaction energy is that of a lower form of the product, to which no way was calculated."]}}]}, "SiOCH": {"cell": "1.45 nm², 109 atoms before the gas, 1×1 k-points and 540 eV", "whole_molecule": {"held_by": "1 hydrogen bond between its S and the face's H and 1 hydrogen bond between its H and the face's O", "shortest_distances_Å": {"its S to the face's H": 2.22, "its H to the face's O": 2.27}, "bader_charge_of_the_bound_molecule_e": 0.06, "binding_energy_eV": {"r²SCAN+rVV10": -0.76, "rev-vdW-DF2": -0.75, "optB88-vdW": -0.96, "HSE06-D3(BJ)": -0.87, "ωB97M-V": -0.77, "spread": "0.21 eV (28%)"}, "vibrations": "calculated", "desorption": {"log10_prefactor_per_second_at_250_C": 16.9, "log10_rate_constant_per_second": {"r²SCAN+rVV10": [9.3, 10.8, 11.7], "rev-vdW-DF2": [9.4, 10.8, 11.8], "optB88-vdW": [6.8, 8.8, 10.1], "HSE06-D3(BJ)": [7.9, 9.6, 10.8], "ωB97M-V": [9.1, 10.6, 11.6], "spread": [2.6, 2.0, 1.7]}}}, "fastest_reaction_by_r²SCAN+rVV10_at_250_C": {"equation": "OH* + BuSH → SBu* + H₂O", "sort": "condensation of its S–H with the face's O–H group", "lengths_at_its_top_Å": {"S–H, parting": 1.76, "Si–O, parting": 1.8, "H–O, forming": 1.11, "Si–S, forming": 2.4}, "reaction_energy_with_the_by_product_in_the_gas_eV": {"r²SCAN+rVV10": 0.29, "rev-vdW-DF2": 0.25, "optB88-vdW": 0.14, "HSE06-D3(BJ)": 0.13, "ωB97M-V": 0.24, "spread": "0.16 eV (55%)"}, "desorption_barrier_of_the_by_product_eV": {"r²SCAN+rVV10": 0.32, "rev-vdW-DF2": 0.26, "optB88-vdW": 0.31, "HSE06-D3(BJ)": 0.26, "ωB97M-V": 0.28, "spread": "0.06 eV (19%)"}, "vibrations": "calculated and estimated", "log10_prefactor_per_second_at_250_C": 11.5}, "other_reactions": [{"equation": "BuSH → SBu* + H*, by S–H scission, opening one of the face's Si–O bonds", "r²SCAN+rVV10": {"reaction_energy_eV": -0.4}, "notes_on_the_results": {"doubts": ["At 250 °C its product mostly falls back."]}}]}}, "inhibitor_layers": {"Cu(111)": {"form": "a layer of C₄H₉S from BuSH, held by S–Cu bonds (BuSH → C₄H₉S* + ½ H₂)", "molecules_in_the_cell": 9, "molecules_per_nm2": 6.1, "height_Å": 7.9, "bonds_to_the_face": {"S–Cu": {"for_each_molecule": 3.0, "mean_Å": 2.31}}, "share_of_the_face_hidden_from_above": 0.97, "widest_opening_from_above_Å": 0.4, "widest_opening_with_one_missing_Å": 2.2, "energy_of_adding_the_first_eV": {"r²SCAN+rVV10": -1.59, "rev-vdW-DF2": -1.2, "optB88-vdW": -1.23, "spread": "0.39 eV (25%)"}, "loss_by_heat": {"equation": "C₄H₉S* → C₄H₉* + S*", "doubts": ["Some of these results are doubtful; see the notes after them."], "reaction_energy_eV": {"r²SCAN+rVV10": 1.39, "rev-vdW-DF2": 1.29, "optB88-vdW": 1.25, "spread": "0.14 eV (10%)"}, "vibrations": "calculated and estimated", "log10_rate_of_crossing_its_top_per_molecule_per_second": {"r²SCAN+rVV10": [-5.1, -1.6, 0.7], "rev-vdW-DF2": [-3.7, -0.5, 1.7], "optB88-vdW": [-3.4, -0.3, 1.9], "spread": [1.7, 1.3, 1.2]}, "notes_on_the_results": {"doubts": ["By r²SCAN+rVV10 at 250 °C its product mostly falls back, so its rate of crossing is an upper limit on its decomposing by this path.", "In C₄H₉S* → C₄H₉* + S* nothing was followed to the gas. Its products lie where the path ended, which may be far above their lowest places. So the molecule may decompose nearly as fast as it crosses that top."]}}, "loss_by_NH₃": {"equation": "C₄H₉S* + NH₃ → BuSH + NH₂*", "doubts": ["Some of these results are doubtful; see the notes after them."], "note": "In r²SCAN+rVV10 its top is crossed far faster than this, and the rate is set by the escape of what leaves.", "reaction_energy_with_the_by_product_adsorbed_eV": {"r²SCAN+rVV10": 1.55, "rev-vdW-DF2": 1.51, "optB88-vdW": 1.47, "spread": "0.08 eV (5%)"}, "reaction_energy_with_the_by_product_in_the_gas_eV": {"r²SCAN+rVV10": 2.44, "rev-vdW-DF2": 2.21, "optB88-vdW": 2.37, "spread": "0.23 eV (9%)"}, "vibrations": "calculated", "log10_rate_per_molecule_per_second": {"r²SCAN+rVV10": [-20.7, -15.4, -11.8], "rev-vdW-DF2": [-18.0, -13.3, -10.6], "optB88-vdW": [-19.9, -14.7, -11.3], "spread": [2.7, 2.1, 1.2]}, "notes_on_the_results": {"doubts": ["A stretch of its way has no located saddle, and a higher one may lie there.", "This is of NH₃'s binding. No bound state of the whole molecule was found."]}}}, "SiOCH": {"no_layer": "No layer was built, since by r²SCAN+rVV10 the whole molecule leaves within a second even at 100 °C, and no reaction that was found would leave a lasting product within an hour at 1 kPa and up to 400 °C."}}, "precursor_on_a_full_layer": {"Cu(111)": {"note": "These take the layer as given, though r²SCAN+rVV10 doesn't show it to stay at 350 °C.", "cell": "1.48 nm², with 234 atoms in the slab and its layer, 2×2 k-points and a cutoff of 510 eV", "whole_molecule": {"held_by": "no bond or hydrogen bond, going by distances", "shortest_distances_Å": {"its H to an inhibitor's H": 2.27}, "height_of_its_Ta_above_the_undisturbed_layer's_highest_heavy_atom_Å": 4.7, "bader_charge_of_the_bound_molecule_e": 0.0, "binding_energy_eV": {"r²SCAN+rVV10": -0.5, "rev-vdW-DF2": -0.47, "optB88-vdW": -0.74, "spread": "0.27 eV (54%)"}, "vibrations": "estimated", "desorption": {"log10_rate_constant_per_second": {"r²SCAN+rVV10": ["at once", "at once", "at once"], "rev-vdW-DF2": ["at once", "at once", "at once"], "optB88-vdW": [12.2, "at once", "at once"]}}}}}, "precursor_on_a_layer_with_one_molecule_missing": {"Cu(111)": {"note": "These take the layer as given, though r²SCAN+rVV10 doesn't show it to stay at 350 °C.", "cell": "1.48 nm², with 220 atoms in the slab and its layer, 2×2 k-points and a cutoff of 510 eV", "whole_molecule": {"held_by": "no bond or hydrogen bond, going by distances", "shortest_distances_Å": {"its Ta to an inhibitor's H": 3.33}, "height_of_its_Ta_above_the_undisturbed_layer's_highest_heavy_atom_Å": 3.7, "bader_charge_of_the_bound_molecule_e": 0.01, "binding_energy_eV": {"r²SCAN+rVV10": -0.6, "rev-vdW-DF2": -0.49, "optB88-vdW": -0.81, "spread": "0.32 eV (53%)"}, "vibrations": "estimated", "desorption": {"log10_rate_constant_per_second": {"r²SCAN+rVV10": ["at once", "at once", "at once"], "rev-vdW-DF2": ["at once", "at once", "at once"], "optB88-vdW": [11.4, 13.0, "at once"]}}}, "other_reactions": [{"equation": "Ta(NMe₂)₅ → Ta(NMe₂)₄* + NMe₂*", "doubts": ["Some of these results are doubtful; see the notes after them."], "notes_on_the_results": {"doubts": ["At 250 °C its product mostly falls back.", "Its saddle wasn't followed down to the reactants and the products.", "Its product has a CuTaC₁₀H₃₀N₅ with no bond to the face or the layer. Whether that would stay wasn't calculated.", "The search drew one of the face's own Cu atoms 7.6 Å up, and the energies include that. No barrier to that was calculated.", "The search drew one of the face's own Cu atoms 8.2 Å up in the products, and the energies include that. No barrier to that was calculated."]}}]}}, "comparison": {"about": "These are calculated steps on ideal slabs, and no forecast of whether or where a film grows, even where the methods agree. A rule that we built on such steps called 22 of 50 published cases of selective deposition rightly (44%), where always saying “no selectivity” gets 25. What follows comes from the same states as the rates above. The precursor's uptake is how often an empty site gains it for at least a second. Where the bound molecule stays that long, every collision is assumed to count, less any that a calculated saddle before that state turns back. Otherwise it's the collisions times the chance of its likeliest reaction that leaves its central atom there. It has a range where a product can fall back or carry that atom off, or where the whole molecule, if it ignored its neighbours, would fill most sites but leaves within a second, as the further step that uses that state up takes a second or no time. Where r²SCAN+rVV10 has a by-product leave within that second, its calculated exit is the further step, and gives no range. By our own criterion the inhibitor stays where a lone molecule takes the layer's form within 100 s at 100 Pa, and then can't return to the gas within a second. A form that loses an H to a metal, or an acidic one to a bare metallic nitride's N or a metal's adsorbed O (whose hop to the metal is assumed), stays instead unless it's over 0.2 eV uphill in free energy, with that H adsorbed or gone as H₂ at 0.1 Pa, and always where we lack the H's energy. The layer is then taken to be complete, unless heat removes one of its molecules, or takes one over the top of a scission on a metal (other than a β hydrogen's), within a second, which may only thin it, and the precursor then has no rate. Nor has it where a form that wouldn't last crosses such a top, or loses one of two fragments other than H, sooner than it returns to the gas. Otherwise, where no form stays the surface is taken to be clean, though a few molecules may still break there, and where only another form does, whose layer wasn't calculated, the precursor has no rate. A layer is full by our own cut-off on what a further molecule gains, and a missing molecule's site is as it was before the inhibitor came. Further bonds, cross-links and reactions of a molecule's leftover ligands are left out, and only a few sorts of loss were searched. A form that has given off a by-product is assumed not to return, though on a hydroxylated oxide it might, by taking a neighbouring OH's proton.", "the_inhibitor's_fate": {"Cu(111)": {"r²SCAN+rVV10": ["stays", "stays", "may decompose"], "rev-vdW-DF2": ["stays", "stays", "may decompose"], "optB88-vdW": ["stays", "stays", "thins or decomposes"]}, "SiOCH": {"r²SCAN+rVV10": ["reacts too slowly to stay", "reacts too slowly to stay", "reacts too slowly to stay"], "rev-vdW-DF2": ["reacts too slowly to stay", "reacts too slowly to stay", "reacts too slowly to stay"], "optB88-vdW": ["reacts too slowly to stay", "reacts too slowly to stay", "reacts too slowly to stay"], "HSE06-D3(BJ)": ["reacts too slowly to stay", "reacts too slowly to stay", "reacts too slowly to stay"], "ωB97M-V": ["reacts too slowly to stay", "reacts too slowly to stay", "reacts too slowly to stay"]}}, "log10_of_the_precursor's_uptake_on_Cu(111)_over_that_on_SiOCH": {"without the inhibitor": {"r²SCAN+rVV10": [0.0, 0.0, -0.2], "rev-vdW-DF2": [-0.9, -1.8, -2.2], "optB88-vdW": [0.0, -0.1, -0.5], "spread": [0.9, 1.8, 2.0]}}, "at_250_C": {"the inhibitor": "By r²SCAN+rVV10, on Cu(111) the inhibitor stays, and on SiOCH it reacts too slowly to stay. On Cu(111) heat breaks up a better-held molecule of the layer in very roughly 10^2 s (C₄H₉S* → C₄H₉* + S*, +1.4 eV), though its fragments lie so high, where its path ended, that they would nearly always rejoin. What that leaves can differ from the calculated gap.", "without the inhibitor": "By r²SCAN+rVV10, on Cu(111) the precursor is taken up by reacting (Ta(NMe₂)₅ → C₁₀H₂₉N₅Ta* + H*, by C–H scission), at about 10^4 s⁻¹. On Cu(111) that holds only if the H that it loses doesn't return, which is unlikely unless it reacts further, as the step is uphill in free energy even with that H gone as H₂. On SiOCH the precursor is taken up by reacting (O–H* + Ta(NMe₂)₅ → O–Ta(NMe₂)₄* + HNMe₂), at about 10^4 s⁻¹. Its calculated uptake is within tenfold on the two by r²SCAN+rVV10 and optB88-vdW, but at least tenfold faster on SiOCH by rev-vdW-DF2. It's over 1 s⁻¹ on both by all 3 methods."}}, "run_times": {"about": "Measured hours of all the calculations that this pair draws on, most of which other records share. A card is a GPU.", "programs": ["dft", "dft", "PET-MAD-S 1.6.0", "dft-python", "simple-dftd3 1.7"], "r²SCAN+rVV10": {"core_hours": 2154.74}, "rev-vdW-DF2": {"core_hours": 219.02}, "optB88-vdW": {"core_hours": 220.37}, "HSE06-D3(BJ)": {"core_hours": 13.6, "card_hours": 0.04}, "ωB97M-V": {"core_hours": 35.46, "card_hours": 0.07}, "searches, and other runs": {"core_hours": 988.34, "card_hours": 0.23}}}